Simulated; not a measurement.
{"formula": "Sr2YAsO6", "space_group": "R-3", "property": "band gap", "method": {"name": "HSE06, without phonons or spin–orbit coupling, but for the values that name the coupling", "program": "dft", "known_error": "In our tests on crystals other than halides to which it gave 4 to 6 eV, HSE06 missed 14 measured band gaps by 0.4 eV on average, nearly always too narrow, and 28 edges of absorption by as much, either way."}, "notes": ["Coordinates of k are in the reciprocal axes of the conventional cell."], "structure": {"cell": {"a": 5.697, "c": 13.804}, "sites": [["Sr", "6c", 0, 0, 0.2516], ["Y", "3a", 0, 0, 0], ["As", "3b", 0, 0, 0.5], ["O", "18f", 0.0321, 0.4723, 0.2434]], "relaxed_in": "r²SCAN", "starting_structure": "a calculated one from the Alexandria database"}, "values": {"band_gap_eV": 5.75, "gap_type": "direct", "valence_top_at": "zone-boundary point k = (0, 0.5, 1)", "conduction_bottom_at": "zone-boundary point k = (0, 0.5, 1)", "least_direct_gap_eV": 5.75, "band_gap_with_spin_orbit_eV": 5.75}, "ground_state": {"method": "r²SCAN", "program": "dft", "energy_above_hull_meV_per_atom": 60, "band_gap_eV": 4.57, "magnetic_order": "none"}, "notes_on_the_results": {"notes": ["Spin–orbit coupling doesn't change the gap in r²SCAN on this structure, and so is taken not to change HSE06's."]}, "run_times": {"this_property": ["HSE06 single point with band energies (10 atoms, 50 k-points, bands at 2 k-points): 14 s on 16 vCPUs (AMD EPYC).", "r²SCAN+SOC single point with band energies (10 atoms, 4×4×4 k-mesh, with a search for the band edges over many further k-points): 7 s on 16 vCPUs (AMD EPYC).", "Together these used 5.6 vCPU-minutes.", "Of these, the runs added for a study of the band edges with spin–orbit coupling (methods run: r²SCAN+SOC) used 1.9 vCPU-minutes.", "A calculation may also rest on runs that weren't added for it."]}}